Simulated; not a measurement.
{"formula": "C6H14F2MoN2O4", "space_group": "C2/c", "property": "electric field gradients and quadrupole couplings", "method": {"name": "r²SCAN+rVV10", "program": "dft", "known_error": "In our tests on 74 crystals, 83 quadrupole couplings of various elements lay typically 10% from the measured ones, and within 25% four times in five, though small ones can be far off."}, "notes": ["The gradients are for atoms at rest. Vzz is the tensor's principal value of largest size. A coupling is the size of eQVzz/h, for the isotope's tabulated quadrupole moment Q (Stone, IAEA, INDC(NDS)-0833, 2021). A site's number counts its element's sites in the structure's order.", "Our tests had no ²H, and no ¹⁴N in a molecule. Where water or a CH₃, NH₃ or NH₄ group turns, a measured coupling is an average, and can be far smaller.", "The remaining notes are on the crystal's structure and ground state.", "In a crystal of molecules, the gap in r²SCAN+rVV10 was typically 35 to 45% narrower than by G₀W₀ in our tests."], "caution": "Some of these results are doubtful; see the notes after them.", "structure": {"cell": {"a": 12.026, "b": 7.845, "c": 11.356, "beta": 100.54}, "sites": [["N", "8f", 0.1314, 0.0902, 0.0301], ["H", "8f", 0.076, 0.3371, 0.0169], ["H", "8f", 0.1245, 0.2148, 0.1916], ["H", "8f", 0.0919, 0.0075, 0.6887], ["H", "8f", 0.1503, 0.1728, 0.5318], ["H", "8f", 0.1005, 0.0834, 0.3882], ["H", "8f", 0.2336, 0.0609, 0.1989], ["H", "8f", 0.255, 0.4376, 0.5442], ["Mo", "4e", 0, 0.5473, 0.25], ["C", "8f", 0.0955, 0.2258, 0.9661], ["C", "8f", 0.1461, 0.0902, 0.1601], ["C", "8f", 0.1586, 0.0665, 0.4726], ["O", "8f", 0.0814, 0.4145, 0.3487], ["O", "8f", 0.0834, 0.2289, 0.8537], ["F", "8f", 0.1092, 0.3981, 0.654]], "relaxed_in": "r²SCAN+rVV10", "starting_structure": "a measured one from the Crystallography Open Database"}, "values": {"sites": {"N": {"Vzz_1e21_V_per_m2": -6.21, "asymmetry": 0.07, "Vzz_axis": "at 90° to its shortest bond (to C)", "isotope": "14N", "quadrupole_coupling_size_MHz": 3.07, "highest_NQR_line_MHz": 2.36}, "H1": {"Vzz_1e21_V_per_m2": 2.55, "asymmetry": 0.1, "isotope": "2H", "quadrupole_coupling_size_MHz": 0.176, "highest_NQR_line_MHz": 0.136}, "H2": {"Vzz_1e21_V_per_m2": 2.76, "asymmetry": 0.09, "isotope": "2H", "quadrupole_coupling_size_MHz": 0.191, "highest_NQR_line_MHz": 0.147}, "H3": {"Vzz_1e21_V_per_m2": 2.66, "asymmetry": 0.08, "isotope": "2H", "quadrupole_coupling_size_MHz": 0.184, "highest_NQR_line_MHz": 0.141}, "H4": {"Vzz_1e21_V_per_m2": 2.72, "asymmetry": 0.08, "isotope": "2H", "quadrupole_coupling_size_MHz": 0.188, "highest_NQR_line_MHz": 0.145}, "H5": {"Vzz_1e21_V_per_m2": 2.83, "asymmetry": 0.07, "isotope": "2H", "quadrupole_coupling_size_MHz": 0.195, "highest_NQR_line_MHz": 0.15}, "H6": {"Vzz_1e21_V_per_m2": 2.72, "asymmetry": 0.08, "isotope": "2H", "quadrupole_coupling_size_MHz": 0.188, "highest_NQR_line_MHz": 0.145}, "H7": {"Vzz_1e21_V_per_m2": 2.7, "asymmetry": 0.09, "isotope": "2H", "quadrupole_coupling_size_MHz": 0.186, "highest_NQR_line_MHz": 0.144}, "Mo": {"Vzz_1e21_V_per_m2": -8.26, "asymmetry": 0.14, "isotope": "95Mo", "quadrupole_coupling_size_MHz": 4.39, "highest_NQR_line_MHz": 1.31}, "C1": {"Vzz_1e21_V_per_m2": 3.31, "asymmetry": 0.64}, "C2": {"Vzz_1e21_V_per_m2": 3.63, "asymmetry": 0.04}, "C3": {"Vzz_1e21_V_per_m2": 3.61, "asymmetry": 0.07}, "O1": {"Vzz_1e21_V_per_m2": 5.34, "asymmetry": 0.22, "isotope": "17O", "quadrupole_coupling_size_MHz": 3.3, "highest_NQR_line_MHz": 0.982}, "O2": {"Vzz_1e21_V_per_m2": -11.3, "asymmetry": 0.93, "isotope": "17O", "quadrupole_coupling_size_MHz": 6.98, "highest_NQR_line_MHz": 1.87}, "F": {"Vzz_1e21_V_per_m2": 8.66, "asymmetry": 0.15}}}, "ground_state": {"method": "r²SCAN+rVV10", "program": "dft", "energy_above_hull_meV_per_atom": 162, "magnetic_order": "none"}, "notes_on_the_results": {"notes": ["Among the atoms of N, Vzz lies along 2 different directions.", "By Löwdin's projections, N's p orbital along the axis of Vzz holds 1.49 electrons, and the two across it 1.19 each on average. These counts move charge from anions to cations, so they compare only between sites with like neighbours, and to about 0.03 electron. In our tests such counts followed large changes of a gradient, but not always those of about 10%.", "Where the asymmetry is near 1, Vzz's sign and axis say little.", "The remaining notes are on the crystal's structure and ground state.", "Its volume ends 6% smaller than in the measured structure from which it began. The calculation leaves out thermal and zero-point expansion."]}, "run_times": {"this_property": ["r²SCAN+rVV10 single point with electric field gradients (58 atoms, 72 k-points): 22 s on 16 vCPUs (Intel Xeon).", "r²SCAN+rVV10 single point (58 atoms, 72 k-points): 36 s on 16 vCPUs (Intel Xeon).", "Together these used 15 vCPU-minutes."]}}